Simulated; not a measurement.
{"property": "how strain changes a hop's barrier", "host": "zinc-blende ZnTe", "formula": "ZnTe", "defect": "Ti on a site of Zn paired with a vacancy of Zn", "symbol": "Ti_Zn–v_Zn", "method": "Plane-wave PAW DFT, in a supercell of 256 sites with one k-point away from Γ, Gaussian smearing of 0.01 eV and no symmetry, at 0 K and without vibrations, dispersion or spin–orbit coupling. The starts are the lowest form and the highest saddle of the lowest path for long-range travel that a search with elastic bands had found in r²SCAN, without strain and with an older build. That path keeps the vacancy within 6.0 Å of the guest. r²SCAN relaxed the atoms to 0.005 eV/Å without strain, and to 0.01 at each strain of the series. The saddle, to twice those forces, came from a minimum-mode search that tested its curvature and order once but not its ends, and was mostly followed by relaxations across that mode and our own Newton steps along it. HSE06, PBEsol and DD-r²SCAN each moved the atoms again, without strain. Each method has its own lattice and elastic constants, and its cutoff's middle is 450 eV in r²SCAN, 390 eV in HSE06, 390 eV in PBEsol and 450 eV in DD-r²SCAN. DD-r²SCAN is a dielectric-dependent global hybrid on r²SCAN, whose 12.7% of exact exchange is the inverse of r²SCAN's optical permittivity. Each relaxed cell was searched for lower electronic states. A strained one starts from the unstrained structure and magnetic order, so another form may come lower under strain. Dipoles come from the stress less the perfect supercell's, averaged over the defect's own symmetry.", "known_error": "This kind missed its check against measurements. The main methods missed five measured migration volumes, all small, by 93% of their mean size on average. Only one was in a host with a gap, germanium, where r²SCAN has the right sign but over twice the size. No saddle's anisotropy was checked. A migration volume can depend on the supercell's size, mostly in oxides and Ge. In r²SCAN a larger supercell changed 13 of 77 migration volumes by over 10% and 0.5 Å³, with a median of 19% among those. Ten of them were among the 32 in oxides, and two among the five in Ge.", "definitions": "Strain and stress are positive in tension. The conventional cell's a lies along x and its b in the plane of x and y, and tensors are listed as xx, yy, zz, yz, xz and xy. The elastic dipole is minus the formation energy's slope in the strain, with the atoms' chemical potentials fixed. The relaxation volume is that energy's slope in the pressure, where 1 Å³ is 6.24 meV/GPa. It's the crystal's change of volume at a fixed number of sites. An atom's listed neighbours are only its nearest, and may leave out bonds that are over about a tenth longer. So these volumes and the series leave out the new site that a vacancy's atom may take elsewhere, which its formation volume and enthalpy would include. The barrier is the saddle's energy over the lowest form's, which needn't lie beside it, and leaves out the defect's formation. The migration dipole is the saddle's less the mean over the lowest form's orientations, and a positive migration volume means that pressure raises the barrier. Under biaxial strain the crystal is a film on the named plane with a free face, and under uniaxial stress a bar along the named direction with free sides, both by linear elasticity. Slopes are for the printed orientation under each equivalent plane or direction. The series takes at each sign the one that lowers the energy most, as if the defect could turn, and does so for the form and the saddle separately, so it gives the easiest copy of this hop, which needn't be enough for long-range travel. The barrier's slopes hold only while a strain splits the lowest form's orientations by less than kT.", "notes": ["Another saddle on the path lay within 0.15 eV of this one, and could become the highest under strain.", "This charge needn't be the stable one at a given Fermi level.", "PBEsol has no value for the saddle, since an atom moved 0.46 Å from r²SCAN's structure."], "host_crystal": {"space_group": "F-43m", "a_b_c_Å": {"r²SCAN": [6.114, 6.114, 6.114], "HSE06": [6.146, 6.146, 6.146], "PBEsol": [6.066, 6.066, 6.066], "DD-r²SCAN": [6.111, 6.111, 6.111]}, "volume_per_atom_Å3": {"r²SCAN": 28.57, "HSE06": 29.02, "PBEsol": 27.9, "DD-r²SCAN": 28.53}, "bulk_modulus_GPa": {"r²SCAN": 50, "HSE06": 48, "PBEsol": 50, "DD-r²SCAN": 51}, "elastic_constants_in_r²SCAN_GPa": {"C11": 72, "C12": 39, "C44": 34}, "band_gap_eV": {"r²SCAN": 1.8, "HSE06": 2.16, "PBEsol": 1.24, "DD-r²SCAN": 2.5}, "gap_under_pressure_meV_per_GPa": {"r²SCAN": 101.0, "HSE06": 109.3, "PBEsol": 94.1, "DD-r²SCAN": 105.4}}, "lowest_form": {"charge": 0, "net_spin_μB": 0, "structure_in_r²SCAN": {"point_group_within_0.04_Å": "m", "in_words": "One Ti has 4 Te at 2.57 to 2.67 Å, and lies on a site of Zn, which in the perfect crystal has 4 neighbours at a mean 2.65 Å. A site of Zn, which in the perfect crystal has 4 neighbours at a mean 2.65 Å, is empty, with 3 Te at 2.46 Å and 1 Te at 2.69 Å from its middle.", "nearest_atoms_Å": ["Ti -1.53 -1.53 0.00", "Te 2.94 2.94 -1.43", "Te 2.96 0.11 1.41", "Te 0.11 2.96 1.41", "Te -0.05 -0.05 -1.50", "Te 0.02 -3.04 1.53", "Te -3.04 0.02 1.53", "Te -3.07 -3.07 -1.54"]}, "Bader_charges_and_volumes_in_r²SCAN": "Ti +1.50 e and 13.3 Å³; the perfect host's Te -0.61 e and 40.1 Å³; the perfect host's Zn +0.61 e and 17.0 Å³", "elastic_dipole_eV": {"r²SCAN": [-1.5, -1.5, -1.5, -0.1, -0.1, -0.3], "HSE06": [-1.5, -1.5, -1.7, 0.0, 0.0, -0.2], "PBEsol": [-3.3, -3.3, -3.3, 0.0, 0.0, -0.3], "DD-r²SCAN": [-1.3, -1.3, -1.5, 0.0, 0.0, -0.3]}, "relaxation_volume_Å3": {"r²SCAN": -4.8, "HSE06": -5.2, "PBEsol": -10.4, "DD-r²SCAN": -4.3}}, "saddle": {"charge": 0, "net_spin_μB": 0, "structure_in_r²SCAN": {"point_group_within_0.04_Å": "m", "in_words": "One Ti has 4 Te at 2.59 to 2.68 Å, and lies on a site of Zn, which in the perfect crystal has 4 neighbours at a mean 2.65 Å. One Zn lies between the sites, with 1 Te at 2.48 Å and 2 Te at 2.69 Å. A site of Zn, which in the perfect crystal has 4 neighbours at a mean 2.65 Å, is empty, with 1 Te at 2.41 Å and 3 Te at 2.66 to 2.81 Å from its middle. A second has the same distances. The host's other largest moves are Zn by 0.33 Å.", "nearest_atoms_Å": ["Ti -2.17 -1.27 -1.27", "Zn 0.34 0.77 0.77", "Te 2.31 3.17 -2.66", "Te 2.31 -2.66 3.17", "Te 2.71 0.23 0.23", "Te -0.64 0.20 -2.75", "Te -0.64 -2.75 0.20", "Te -0.64 0.32 3.23", "Te -0.64 3.23 0.32", "Te -3.70 -2.82 -2.82", "Te -3.68 0.30 0.30", "Zn -2.23 2.01 2.01"]}, "Bader_charges_and_volumes_in_r²SCAN": "Ti +1.49 e and 13.1 Å³; Zn +0.63 e and 17.6 Å³", "elastic_dipole_eV": {"r²SCAN": [1.6, -1.0, -1.0, 1.9, -0.3, -0.3], "HSE06": [1.7, -1.1, -1.1, 2.0, -0.2, -0.2], "DD-r²SCAN": [1.9, -0.9, -0.9, 2.0, -0.2, -0.2]}, "relaxation_volume_Å3": {"r²SCAN": -0.5, "HSE06": -0.6, "DD-r²SCAN": 0.2}}, "hop": {"largest_moves_between_its_ends": "Zn by (0.0, 2.9, -2.9) Å", "barrier_eV": {"r²SCAN": 1.21, "HSE06": 1.19, "DD-r²SCAN": 1.22}, "migration_dipole_eV": {"r²SCAN": [3.1, 0.5, 0.5, 1.9, -0.3, -0.3], "HSE06": [3.2, 0.4, 0.4, 2.0, -0.2, -0.2], "DD-r²SCAN": [3.3, 0.5, 0.5, 2.0, -0.2, -0.2]}, "migration_volume_Å3": {"r²SCAN": 4.3, "HSE06": 4.5, "DD-r²SCAN": 4.5}, "slopes_of_the_barrier": {"meV_per_%_of_biaxial_strain": {"(0 0 1), (0 1 0)": {"r²SCAN": -31, "HSE06": -32, "DD-r²SCAN": -32}, "(1 0 0)": {"r²SCAN": 24, "HSE06": 27, "DD-r²SCAN": 26}}, "meV_per_%_of_strain_under_uniaxial_stress": {"[1 1 0], [1 0 1]": {"r²SCAN": -12, "HSE06": -13, "DD-r²SCAN": -14}, "[1 -1 0], [1 0 -1]": {"r²SCAN": -18, "HSE06": -18, "DD-r²SCAN": -18}, "[0 1 1]": {"r²SCAN": -7, "HSE06": -7, "DD-r²SCAN": -8}, "[0 1 -1]": {"r²SCAN": 31, "HSE06": 33, "DD-r²SCAN": 33}}}, "classical_rates_with_an_assumed_prefactor_of_1e13_per_s": {"at_400_°C": {"log10_of_hops_per_s": {"r²SCAN": 3.9, "HSE06": 4.1, "DD-r²SCAN": 3.8}, "factor_at_1_GPa_of_pressure": {"r²SCAN": 0.63, "HSE06": 0.61, "DD-r²SCAN": 0.62}, "range_of_the_methods_in_decades": 0.2}}}, "agreement_of_the_methods": "Each of the defect's volumes and slopes has 3 to 4 methods. Of the 7 that aren't close to zero, they agree on every sign, and their range is a median 5% of the largest size.", "series_in_r²SCAN": {"hydrostatic_pressure": {"volume_change_%": [-1.5, 0.0, 1.5], "pressure_GPa": [0.77, 0.0, -0.72], "lowest_form": {"change_in_formation_energy_meV": [-29, 0, 16], "mean_distance_from_Ti_to_its_4_nearest_Te_Å": [2.63, 2.637, 2.644], "mean_distance_from_an_empty_site_of_Zn_to_its_neighbours_Å": [2.476, 2.516, 2.557]}, "saddle": {"change_in_formation_energy_meV": [-13, 0, -8], "mean_distance_from_Ti_to_its_4_nearest_Te_Å": [2.626, 2.633, 2.639], "mean_distance_from_an_empty_site_of_Zn_to_its_neighbours_less_any_that_has_left_its_site_Å": [2.593, 2.634, 2.672]}, "barrier_eV": [1.227, 1.211, 1.187]}, "biaxial_strain_on_(0 0 1)_unless_another_is_named": {"strain_%": [-2.0, -1.0, 0.0, 1.0, 2.0], "stress_GPa": [-1.47, -0.71, 0.0, 0.66, 1.27], "volume_change_per_unit_strain": 0.91, "lowest_form": {"plane": ["(0 1 0)", "(0 1 0)", null, "(0 0 1)", "(0 0 1)"], "change_in_formation_energy_meV": [-59, -22, 0, 5, -4], "mean_distance_from_Ti_to_its_4_nearest_Te_Å": [2.628, 2.633, 2.637, 2.641, 2.645], "mean_distance_from_an_empty_site_of_Zn_to_its_neighbours_Å": [2.469, 2.49, 2.516, 2.541, 2.568]}, "saddle": {"plane": ["(1 0 0)", "(1 0 0)", null, "(0 0 1)", "(0 0 1)"], "change_in_formation_energy_meV": [-128, -51, 0, -30, -85], "mean_distance_from_Ti_to_its_4_nearest_Te_Å": [2.624, 2.628, 2.633, 2.636, 2.64], "mean_distance_from_an_empty_site_of_Zn_to_its_neighbours_less_any_that_has_left_its_site_Å": [2.58, 2.607, 2.634, 2.655, 2.677]}, "barrier_eV": [1.142, 1.182, 1.211, 1.175, 1.131]}, "uniaxial_stress_along_[1 1 0]_unless_another_is_named": {"strain_%": [-1.0, 0.0, 1.0], "stress_GPa": [-0.69, 0.0, 0.66], "volume_change_per_unit_strain": 0.45, "lowest_form": {"direction": ["[1 1 0]", null, "[1 -1 0]"], "change_in_formation_energy_meV": [-14, 0, 0], "mean_distance_from_Ti_to_its_4_nearest_Te_Å": [2.636, 2.637, 2.64], "mean_distance_from_an_empty_site_of_Zn_to_its_neighbours_Å": [2.504, 2.516, 2.529]}, "saddle": {"direction": ["[0 1 -1]", null, "[1 -1 0]"], "change_in_formation_energy_meV": [-43, 0, -16], "mean_distance_from_Ti_to_its_4_nearest_Te_Å": [2.632, 2.633, 2.635], "mean_distance_from_an_empty_site_of_Zn_to_its_neighbours_less_any_that_has_left_its_site_Å": [2.621, 2.634, 2.644]}, "barrier_eV": [1.181, 1.211, 1.195]}}, "run_times": ["r²SCAN relaxation and search for lower states of the perfect supercell, in the DFT code (256 atoms): 494 s on 32 vCPUs (AMD EPYC).", "r²SCAN relaxation and search for lower states, in the DFT code (255 atoms): 1,579 s on 32 vCPUs (AMD EPYC 9755).", "r²SCAN relaxations and searches for lower states under strain of the perfect supercell, in the DFT code, 7 runs (256 atoms): 1,006 to 2,238 s each on 32 vCPUs (AMD EPYC 9755, Intel Xeon 6975P-C).", "r²SCAN relaxations and searches for lower states under strain, in the DFT code (255 atoms): 15,457 s on 32 vCPUs (Intel Xeon Platinum 8488C).", "r²SCAN saddle search and search for lower states, in the DFT code (255 atoms): 3,785 s on 32 vCPUs (Intel Xeon 6975P-C).", "r²SCAN saddle searches and searches for lower states under strain, in the DFT code (255 atoms): 13,010 s on 32 vCPUs (AMD EPYC 9755).", "HSE06 relaxation and search for lower states of the perfect supercell, in the DFT code (256 atoms): 110 s on one H100.", "HSE06 relaxation and search for lower states, in the DFT code (255 atoms): 145 s on one H100.", "HSE06 saddle search and search for lower states, in the DFT code (255 atoms): 141 s on one H100.", "PBEsol relaxation and search for lower states of the perfect supercell, in the DFT code (256 atoms): 418 s on 32 vCPUs (AMD EPYC 9755).", "PBEsol relaxation and search for lower states, in the DFT code (255 atoms): 651 s on 32 vCPUs (AMD EPYC 9755).", "PBEsol saddle search and search for lower states, in the DFT code (255 atoms): 2,304 s on 32 vCPUs (AMD EPYC 9755).", "DD-r²SCAN relaxation and search for lower states of the perfect supercell, in the DFT code (256 atoms): 155 s on one H100.", "DD-r²SCAN relaxation and search for lower states, in the DFT code (255 atoms): 184 s on one H100.", "DD-r²SCAN saddle search and search for lower states, in the DFT code (255 atoms): 196 s on one H100."]}